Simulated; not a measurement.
{"formula": "LiNpSn2Cl8", "space_group": "P-1", "property": "relaxed structure and formation energy", "method": {"name": "r²SCAN+rVV10", "program": "dft", "known_error": "On compounds of Pa to Cm in our tests, with or without rVV10, it missed over 50 measured formation enthalpies by 0.07 to 0.08 eV per atom and 147 volumes by 2.2% on average."}, "notes": ["A learned potential took the relaxation's first steps, and DFT finished it. No distortion of lower symmetry was looked for, except any that an order of spins or orbitals brings, so the crystal may be unstable against one.", "The values with spin–orbit coupling rest on a further run, with no atom moved and the spins started along c. All the others leave it out. With Pa to Cm we haven't tested the coupling's effect on the formation energy against measurement, and it can differ much between functionals and between programs.", "The hull is built from a list of measured and predicted phases of these elements, in the same method. Most of those were relaxed by a learned potential and then loosely by DFT, which in a few left the potential's cell as it was.", "In our tests the cohesive energies of Th to Cm missed by up to 1 eV per atom.", "A label such as Cl1 counts that element's sites, in the structure's order.", "The formation energy is relative to bcc Li, α-Np, grey Sn and Cl₂ molecules.", "Our list of phases has no other structure of this formula, so none was compared.", "A partly filled 5f shell has several states in r²SCAN, and a calculation can end in one that is up to 0.1 eV per atom above the lowest, with another gap and another ranking of the magnetic orders.", "The moments on neptunium are the spins alone, without the orbital moment, which opposes the spin and is usually as large or larger. The real moments on neptunium, and their order, may be quite different, or they may vanish.", "Neptunium has no stable isotope, so this crystal is radioactive.", "r²SCAN+rVV10 can choose the wrong magnetic order, or give one to a crystal that really has none."], "caution": "Some of these results are doubtful; see the notes after them.", "values": {"formation_energy_eV_per_atom": -1.719, "energy_above_hull_meV_per_atom": 89, "cohesive_energy_eV_per_atom": 3.72, "band_gap_eV": 1.82, "gap_is_direct": false, "least_direct_gap_eV": 1.84, "density_g_per_cm3": 3.82, "volume_Å3_per_atom": 27.74, "magnetic_order": "ferromagnetic", "kind_of_order_is_decided_in_this_method": false, "net_moment_μB_per_formula_unit": 4.0, "formation_energy_with_spin_orbit_eV_per_atom": -1.694, "band_gap_with_spin_orbit_eV": 1.73, "dimensions_of_bonding": 3, "is_polar": false, "nearest_neighbours_Å": {"Li–Cl": 2.5, "Sn–Cl": 2.58, "Np–Cl": 2.72}, "neighbours": {"Li": "6 Cl (2 at 2.50, 2 at 2.59 and 2 at 3.07 Å) [LiCl₆ octahedron, uneven bonds, angles 75 to 105°]", "Np": "6 Cl (2 at 2.72, 2 at 2.76 and 2 at 2.77 Å) [NpCl₆ octahedron, angles 76 to 104°]", "Sn": "6 Cl at 2.58 to 3.13 Å [SnCl₆ octahedron, uneven bonds, angles 76 to 114°]", "Cl1": "1 Li at 2.50 Å, 1 Np at 2.76 Å and 1 Sn at 2.90 Å", "Cl2": "1 Np at 2.77 Å, 1 Sn at 2.80 Å and 1 Li at 3.07 Å", "Cl3": "1 Np at 2.72 Å and 2 Sn at 2.75 and 3.13 Å", "Cl4": "2 Sn at 2.58 and 2.90 Å and 1 Li at 2.59 Å"}, "lowest_mixture_of_other_formulas": [{"formula": "SnCl2", "space_group": "Pnma", "share_of_atoms": 0.5, "formation_energy_eV_per_atom": -1.218, "structure_is_from": "the Materials Project"}, {"formula": "NpCl3", "space_group": "P6_3/m", "share_of_atoms": 0.333, "formation_energy_eV_per_atom": -2.533, "structure_is_from": "the Materials Project"}, {"formula": "LiCl", "space_group": "Fm-3m", "share_of_atoms": 0.167, "formation_energy_eV_per_atom": -2.126, "structure_is_from": "the Materials Project"}], "energy_above_that_mixture_meV_per_atom": 89}, "structure": {"cell": {"a": 6.212, "b": 6.186, "c": 8.671, "alpha": 89.9, "beta": 88.01, "gamma": 91.56}, "sites": [["Li", "1a", 0, 0, 0], ["Np", "1b", 0, 0, 0.5], ["Sn", "2i", 0.5136, 0.5268, 0.7657], ["Cl", "2i", 0.1733, 0.8386, 0.7639], ["Cl", "2i", 0.2827, 0.869, 0.2658], ["Cl", "2i", 0.2419, 0.3663, 0.5474], ["Cl", "2i", 0.2543, 0.3359, 0.9648]], "relaxed_in": "r²SCAN+rVV10", "before_relaxation": {"source": "a calculated one from the Alexandria database", "space_group": "P-1", "cell": {"a": 6.562, "b": 6.808, "c": 8.184, "alpha": 89.58, "beta": 89.51, "gamma": 86.78}, "sites": [["Li", "1a", 0, 0, 0], ["Np", "1b", 0, 0, 0.5], ["Sn", "2i", 0.4998, 0.4999, 0.759], ["Cl", "2i", 0.2123, 0.8404, 0.7642], ["Cl", "2i", 0.2142, 0.8399, 0.236], ["Cl", "2i", 0.2442, 0.3101, 0.5086], ["Cl", "2i", 0.2852, 0.3359, 0.9989]]}}, "notes_on_the_results": {"notes": ["The crystal's relaxation moved far from the starting structure.", "Through its 6 Cl, Li shares edges with 2 Np, and corners with 8 Sn. Through its 6 Cl, Np shares edges with 2 Li, and corners with 8 Sn. Through its 6 Cl, Sn shares edges with 2 Sn, and corners with 4 Li and 4 Np.", "The magnetic order is undecided, since the lowest states are too close to rank with confidence.", "The gap depends on the order: in r²SCAN+rVV10 and on the same k-points, another state, with opposed spins and no net moment, has a gap that is 0.05 eV wider.", "The band gap is indirect, from the zone-boundary point k = (0, 0, 0.5) to the zone-boundary point k = (0.5, −0.5, 0). Both edges of the gap belong to the majority spin. The least direct gap within one spin lies at Γ. r²SCAN puts the filled 5f levels of neptunium too high and the empty ones too low, so the real gap may be much wider than r²SCAN's, as it was by 1.5 to 2 eV in our tests of three dioxides. Here k is in the reciprocal axes of the conventional cell."]}, "run_times": {"relaxation_and_ground_state": ["The learned potential PET-OMat, first guess at the structure, which DFT may not use (12 atoms): 9 s on 4 vCPUs (Intel Xeon).", "r²SCAN+rVV10 single point, 14 runs (spin-polarised): from 33 s (12 atoms, 64 k-points, light settings) to 3.9 min (24 atoms, 12 k-points, light settings) on 16 vCPUs, summing to 31 min.", "r²SCAN+rVV10 single point, 6 runs (12 atoms, 24 k-points, spin-polarised, light settings): 65 s to 4.4 min each on 4 vCPUs (Intel Xeon), summing to 12 min.", "r²SCAN+rVV10 relaxation, unconverged (12 atoms, 36 k-points, spin-polarised, 30 steps): 7.5 min on 16 vCPUs (AMD EPYC).", "r²SCAN+rVV10 relaxation, 3 runs (spin-polarised): from 62 s (12 atoms, 108 k-points, 2 steps) to 4.2 min (24 atoms, 54 k-points, 2 steps) on 16 vCPUs, summing to 7.8 min.", "r²SCAN+rVV10 relaxation (24 atoms, 54 k-points, spin-polarised, 2 steps): 5.6 min on 32 vCPUs (Intel Xeon).", "r²SCAN+rVV10 single point with band energies, 3 runs (12 atoms, spin-polarised): from 23 s (24 k-points, bands at 19 k-points) to 2.7 min (108 k-points, bands at 136 k-points) on 16 vCPUs, summing to 4.9 min.", "r²SCAN+rVV10+SOC single point with band energies (12 atoms, 24 k-points, bands at 19 k-points): 2.9 min on 16 vCPUs (Intel Xeon).", "Together these used 18 vCPU-hours."]}}